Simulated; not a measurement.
{"formula": "IrInSn3", "space_group": "Pmma", "property": "electric field gradients and quadrupole couplings", "method": {"name": "r²SCAN", "program": "dft", "known_error": "These runs use's own PAW data, which differ from the ground state's."}, "notes": ["The gradients are for atoms at rest. Vzz is the tensor's principal value of largest size. A coupling is the size of eQVzz/h, for the isotope's tabulated quadrupole moment Q (Stone, IAEA, INDC(NDS)-0833, 2021). A site's number counts its element's sites in the structure's order.", "Spin–orbit coupling is left out, which can move the gradients at and beside Ir, In and Sn. In our tests it moved some heavy elements' by next to nothing, and Bi's in Bi₂Se₃ by over half.", "The remaining notes are on the crystal's structure and ground state.", "r²SCAN puts grey tin, the reference for Sn, about 0.1 eV per atom too far below white tin, the metal (against the real difference in Mehl et al., arXiv:2010.07168). So a metal's formation energy can be about 0.1 eV too high for each Sn atom, as our fit to measured intermetallics also finds, with a wide scatter. That changes its energy above the hull only where elemental Sn is a competing phase."], "caution": "Some of these results are doubtful; see the notes after them.", "values": {"sites": {"Ir": {"Vzz_1e21_V_per_m2": 6.09, "asymmetry": 0.71, "Vzz_axis": "along c", "isotope": "191Ir", "quadrupole_coupling_size_MHz": 120, "highest_NQR_line_MHz": 64.9}, "In": {"Vzz_1e21_V_per_m2": 15.6, "asymmetry": 0.36, "isotope": "115In", "quadrupole_coupling_size_MHz": 291, "highest_NQR_line_MHz": 48.0}, "Sn1": {"Vzz_1e21_V_per_m2": 17.7, "asymmetry": 0.1}, "Sn2": {"Vzz_1e21_V_per_m2": 17.0, "asymmetry": 0.63}}}, "structure": {"cell": {"a": 8.886, "b": 4.513, "c": 6.098}, "sites": [["Ir", "2e", 0.25, 0, 0.003], ["In", "2f", 0.25, 0.5, 0.7375], ["Sn", "2f", 0.25, 0.5, 0.2604], ["Sn", "4i", 0.0024, 0, 0.7399]], "relaxed_in": "r²SCAN", "starting_structure": "a calculated one from the Alexandria database"}, "ground_state": {"method": "r²SCAN", "program": "dft", "energy_above_hull_meV_per_atom": 116, "magnetic_order": "none"}, "notes_on_the_results": {"notes": ["By Löwdin's projections in the DFT code, Ir's d orbitals hold 8.23 electrons, and dxy + dx²−y² − (dxz + dyz)/2 − dz² is +0.03, with z along the axis of Vzz. These counts move charge from anions to cations, so they compare only between sites with like neighbours, and to about 0.03 electron. A positive imbalance makes Vzz more positive, but uneven p orbitals, which aren't counted, often outweigh it.", "The gradient at Ir is less sure than the known error says.", "At In, Sn1 and Sn2, a coarser mesh of k-points may change the gradient by up to a quarter, or by 0.04 × 10²¹ V/m² where it is small.", "The remaining notes are on the crystal's structure and ground state.", "Another structure of this formula, one from our own calculations in space group P3_121, lies 66 meV per atom below the crystal."]}, "run_times": {"this_property": ["r²SCAN single point with electric field gradients (10 atoms, 1,638 k-points): 91 s on 4 vCPUs (Intel Xeon).", "r²SCAN single point with electric field gradients on a coarser k-mesh as a check (10 atoms, 800 k-points): 43 s on 4 vCPUs (Intel Xeon).", "r²SCAN single point (10 atoms, 378 k-points): 66 s on 4 vCPUs (Intel Xeon).", "Together these used 13 vCPU-minutes."]}}